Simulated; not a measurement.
{"material": "amorphous Zr₀.₆Sc₀.₄O₁.₈ on InAs", "family": "amorphous insulators on silicon, germanium and other cubic channels", "design": {"channel": "InAs", "host": "Zr", "guest": "Sc", "share": 0.4, "nitrogen": 0}, "what": "one periodic stack of amorphous Zr₀.₆Sc₀.₄O₁.₈ and InAs(001), with two interfaces", "formula": "In48Sc22Zr33As40O111", "method": "A stack is periodic, with two abrupt interfaces on InAs(001), and has no native oxide, interlayer, hydrogen or fixed charge. Both of the channel's faces end in In. The insulator has just enough extra anions to take the electrons of the faces' cut bonds. The insulator was melted and quenched between the faces by the learned potential PET-MAD, with every mass set to 25 u, under restraints that keep the channel whole, its back bonds free of anions, the anions apart and the film unpolarised. Then r²SCAN relaxed it for up to about eight steps at one k-point, with the channel's inner planes held, and lined up the two sides by the potentials at their atoms. The insulator's edges are medians over 6 cells of the glass alone, which PET-MAD quenched and r²SCAN relaxed. They are from PBE0 with 1/ε∞ of exact exchange, in one snapshot of PET-MAD's zero-point and 300 K vibrations. The channel's edges are HSE06's at r²SCAN's lattice, with the valence edge raised as spin–orbit coupling raises r²SCAN's. The code is our DFT code, but for the channel's lattice and spin–orbit shift and the glass's ε∞, which are VASP's.", "check_against_measurements": {"summary": "This method failed its check, against internal photoemission from one group on 12 channels and photoemission from seven groups on silicon. Between channels, a change in the insulator's conduction edge over the channel's valence edge was 0.68 eV off (root mean square), where 0.5 was allowed and predicting no change gives 0.70. A change of insulator was 0.69 eV off for electrons, against 0.64, and 0.87 for holes, against 0.92. Without silica, both were about twice as far off as predicting no change. Against internal photoemission, the conduction edges of insulators other than silica lay 0.5 eV too low on silicon, on average, and 0.5 eV too high on germanium. Barriers for holes were 0.7 eV too high on average, and Al₂O₃'s and HfO₂'s on silicon 0.9 to 2.3 eV too high. Nine of the alloy channels weren't compared, SiGe among them. The channel's gap, which the barrier for electrons subtracts, is unchecked, as are the density, the permittivity and the bonds.", "properties": {}}, "caveats": ["The potential feels no long-range field, and it sets where the ions near the interface end up, and so the interface's dipole. Melting eight pairs again in r²SCAN moved their mean barriers by up to 0.7 eV, and the standard errors leave that out.", "A stack has a gap if r²SCAN gives it over 0.3 eV at its one k-point. The others are averaged in, and the mean is unsound if they are the majority.", "By our own rule, a cell is partly crystallised if its cations' strongest Bragg peak is over half a perfect crystal's. Glassy ones have 0.15 to 0.4 of it, and some lie between.", "The hybrid's gaps of these glasses can miss those of real films by about 2 eV either way. Silica's is 9.9 eV against a measured 8.9 (Afanas'ev and Stesmans, 2000)."], "this_stack": {"electron_barrier_ev": 2.809, "hole_barrier_ev": 2.648, "r2scan_gap_at_one_k_point_ev": 1.273}, "mean_of_all_stacks": {"electron_barrier_ev": 3.135, "hole_barrier_ev": 2.322, "percent_with_a_gap": 100.0}, "partly_crystallised": false, "strongest_bragg_peak_of_the_cations": 0.213, "mean_atom_of_the_channel_faces": {"bonds_to_insulator_anions": 2.375, "bonds_to_insulator_cations": 0.125, "bonds_along_the_face": 0.0, "share_with_under_four_bonds": 0.0}, "largest_force_left_ev_angstrom": 0.295, "quench_ps": 13.8, "structure_from_learned_potential": {"lattice_angstrom": [[12.219, 0.0, 0.0], [0.0, 12.219, 0.0], [0.0, 0.0, 33.112]], "sites_fractional": [["In", 0.0266, 0.0306, 0.4589], ["In", 0.2571, 0.2606, 0.4803], ["In", 0.9987, 0.5084, 0.4672], ["In", 0.2187, 0.75, 0.4545], ["In", 0.5356, 0.0313, 0.4663], ["In", 0.7647, 0.2649, 0.4661], ["In", 0.5016, 0.5005, 0.4684], ["In", 0.7261, 0.7326, 0.4495], ["As", 0.1306, 0.3735, 0.4247], ["As", 0.3783, 0.1351, 0.4251], ["As", 0.1194, 0.8885, 0.4094], ["As", 0.3744, 0.6281, 0.4207], ["As", 0.6253, 0.3775, 0.42], ["As", 0.8791, 0.1352, 0.417], ["As", 0.6122, 0.8834, 0.4138], ["As", 0.8773, 0.6189, 0.4139], ["In", 0.0079, 0.2574, 0.3713], ["In", 0.2624, 0.0113, 0.3704], ["In", 0.9963, 0.7486, 0.3679], ["In", 0.2501, 0.4969, 0.3732], ["In", 0.4997, 0.2514, 0.3721], ["In", 0.7534, 0.0022, 0.3705], ["In", 0.4937, 0.7481, 0.3695], ["In", 0.748, 0.4962, 0.3696], ["As", 0.125, 0.125, 0.3229], ["As", 0.375, 0.375, 0.3229], ["As", 0.125, 0.625, 0.3229], ["As", 0.375, 0.875, 0.3229], ["As", 0.625, 0.125, 0.3229], ["As", 0.875, 0.375, 0.3229], ["As", 0.625, 0.625, 0.3229], ["As", 0.875, 0.875, 0.3229], ["In", 0.0, 0.0, 0.2768], ["In", 0.25, 0.25, 0.2768], ["In", 0.0, 0.5, 0.2768], ["In", 0.25, 0.75, 0.2768], ["In", 0.5, 0.0, 0.2768], ["In", 0.75, 0.25, 0.2768], ["In", 0.5, 0.5, 0.2768], ["In", 0.75, 0.75, 0.2768], ["As", 0.125, 0.375, 0.2306], ["As", 0.375, 0.125, 0.2306], ["As", 0.125, 0.875, 0.2306], ["As", 0.375, 0.625, 0.2306], ["As", 0.625, 0.375, 0.2306], ["As", 0.875, 0.125, 0.2306], ["As", 0.625, 0.875, 0.2306], ["As", 0.875, 0.625, 0.2306], ["In", 0.0, 0.25, 0.1845], ["In", 0.25, 0.0, 0.1845], ["In", 0.0, 0.75, 0.1845], ["In", 0.25, 0.5, 0.1845], ["In", 0.5, 0.25, 0.1845], ["In", 0.75, 0.0, 0.1845], ["In", 0.5, 0.75, 0.1845], ["In", 0.75, 0.5, 0.1845], ["As", 0.125, 0.125, 0.1384], ["As", 0.375, 0.375, 0.1384], ["As", 0.125, 0.625, 0.1384], ["As", 0.375, 0.875, 0.1384], ["As", 0.625, 0.125, 0.1384], ["As", 0.875, 0.375, 0.1384], ["As", 0.625, 0.625, 0.1384], ["As", 0.875, 0.875, 0.1384], ["In", 0.0015, 0.0016, 0.09], ["In", 0.2534, 0.2518, 0.0892], ["In", 0.0023, 0.4995, 0.0912], ["In", 0.2445, 0.7535, 0.0936], ["In", 0.4985, 0.0062, 0.0922], ["In", 0.753, 0.2485, 0.091], ["In", 0.4967, 0.5, 0.0909], ["In", 0.7504, 0.7505, 0.093], ["As", 0.1343, 0.3854, 0.042], ["As", 0.3889, 0.1332, 0.0399], ["As", 0.1305, 0.8748, 0.0434], ["As", 0.3721, 0.6372, 0.0466], ["As", 0.6223, 0.372, 0.0447], ["As", 0.8841, 0.1326, 0.0419], ["As", 0.6397, 0.8913, 0.05], ["As", 0.8818, 0.6349, 0.0468], ["In", 0.9943, 0.2788, 0.9954], ["In", 0.2816, 0.9796, 0.0006], ["In", 0.9968, 0.7596, 0.9947], ["In", 0.2285, 0.5472, 0.9974], ["In", 0.5617, 0.2103, 0.992], ["In", 0.7728, 0.9896, 0.9963], ["In", 0.4983, 0.7802, 0.009], ["In", 0.7614, 0.5001, 0.0066], ["Zr", 0.3664, 0.4437, 0.5527], ["O", 0.9245, 0.1631, 0.8209], ["O", 0.0572, 0.2546, 0.7244], ["O", 0.8984, 0.5808, 0.7961], ["Sc", 0.0689, 0.5158, 0.829], ["O", 0.2983, 0.1556, 0.7294], ["O", 0.1567, 0.7939, 0.6699], ["O", 0.3995, 0.3471, 0.6076], ["Zr", 0.8689, 0.8647, 0.5361], ["O", 0.4284, 0.3714, 0.8432], ["O", 0.0108, 0.6616, 0.734], ["O", 0.1822, 0.3884, 0.6216], ["O", 0.7704, 0.7362, 0.8972], ["Sc", 0.1298, 0.6897, 0.5389], ["O", 0.6366, 0.7405, 0.6521], ["Zr", 0.3425, 0.494, 0.8919], ["Zr", 0.1528, 0.5648, 0.7303], ["O", 0.0013, 0.6418, 0.8664], ["O", 0.8319, 0.0449, 0.9385], ["O", 0.0295, 0.4694, 0.697], ["O", 0.3662, 0.9327, 0.8853], ["Sc", 0.2746, 0.0761, 0.6794], ["O", 0.2213, 0.727, 0.7403], ["O", 0.3947, 0.6126, 0.847], ["O", 0.9446, 0.2149, 0.6566], ["O", 0.2127, 0.1617, 0.8758], ["O", 0.8455, 0.9408, 0.7812], ["O", 0.3259, 0.5052, 0.7527], ["O", 0.0272, 0.3485, 0.8413], ["Zr", 0.0913, 0.844, 0.7246], ["O", 0.8412, 0.9282, 0.8604], ["O", 0.6303, 0.6352, 0.4874], ["Zr", 0.683, 0.1143, 0.5472], ["O", 0.788, 0.4832, 0.7041], ["O", 0.0616, 0.0216, 0.5903], ["O", 0.1633, 0.097, 0.4942], ["Zr", 0.6595, 0.843, 0.6019], ["O", 0.4227, 0.9025, 0.9728], ["O", 0.2834, 0.587, 0.9367], ["O", 0.8117, 0.1326, 0.6008], ["O", 0.7963, 0.2436, 0.8857], ["O", 0.2369, 0.3151, 0.5477], ["O", 0.9196, 0.824, 0.6241], ["O", 0.9964, 0.9649, 0.5174], ["Sc", 0.8132, 0.7639, 0.6701], ["Sc", 0.9163, 0.9095, 0.9171], ["O", 0.8336, 0.0972, 0.7097], ["Zr", 0.3734, 0.2183, 0.8659], ["O", 0.8836, 0.3819, 0.4833], ["O", 0.8607, 0.3756, 0.9803], ["O", 0.5812, 0.6712, 0.9752], ["O", 0.6658, 0.5879, 0.8587], ["O", 0.629, 0.5361, 0.6115], ["Zr", 0.3059, 0.318, 0.7488], ["O", 0.7649, 0.738, 0.5679], ["Sc", 0.8906, 0.7479, 0.771], ["Zr", 0.1119, 0.4343, 0.5687], ["Zr", 0.8305, 0.6195, 0.8546], ["O", 0.8108, 0.8404, 0.4853], ["O", 0.3879, 0.1423, 0.6364], ["O", 0.9931, 0.508, 0.5354], ["Sc", 0.1336, 0.3143, 0.8921], ["Sc", 0.0921, 0.3308, 0.6717], ["O", 0.2305, 0.5334, 0.5428], ["O", 0.6908, 0.3139, 0.6464], ["O", 0.4587, 0.7313, 0.7399], ["O", 0.6749, 0.1181, 0.4854], ["O", 0.6115, 0.0564, 0.9651], ["O", 0.4557, 0.1349, 0.9072], ["O", 0.0848, 0.6021, 0.5966], ["Zr", 0.6439, 0.6108, 0.5477], ["O", 0.0872, 0.4476, 0.771], ["Zr", 0.8339, 0.3257, 0.8367], ["O", 0.5344, 0.9436, 0.6161], ["O", 0.2059, 0.2466, 0.7929], ["O", 0.1681, 0.1799, 0.6468], ["Zr", 0.2415, 0.0717, 0.7829], ["Sc", 0.5244, 0.2452, 0.6349], ["O", 0.3987, 0.9571, 0.6883], ["Zr", 0.2008, 0.0011, 0.8901], ["O", 0.2312, 0.938, 0.7381], ["O", 0.0327, 0.7902, 0.9306], ["O", 0.6107, 0.1252, 0.6699], ["O", 0.2086, 0.8357, 0.5123], ["O", 0.1678, 0.8133, 0.5898], ["O", 0.0592, 0.0816, 0.7692], ["O", 0.2056, 0.0097, 0.9475], ["O", 0.7549, 0.7522, 0.7327], ["O", 0.0344, 0.9839, 0.8801], ["O", 0.55, 0.7943, 0.8998], ["O", 0.3329, 0.7971, 0.8074], ["O", 0.0333, 0.8354, 0.7876], ["Zr", 0.1745, 0.7881, 0.8198], ["O", 0.2449, 0.3655, 0.6972], ["Zr", 0.4949, 0.9772, 0.9223], ["Sc", 0.487, 0.49, 0.7335], ["Sc", 0.2264, 0.6809, 0.6283], ["O", 0.0539, 0.2876, 0.9385], ["O", 0.8887, 0.3468, 0.7749], ["Sc", 0.0013, 0.113, 0.7066], ["O", 0.1669, 0.498, 0.8781], ["O", 0.6321, 0.993, 0.8858], ["O", 0.8367, 0.6273, 0.6394], ["O", 0.1791, 0.9638, 0.8244], ["O", 0.5597, 0.8186, 0.8201], ["O", 0.5099, 0.5116, 0.902], ["Sc", 0.8666, 0.3821, 0.5437], ["Zr", 0.0383, 0.2594, 0.786], ["O", 0.1094, 0.6424, 0.4813], ["O", 0.5263, 0.0214, 0.5301], ["O", 0.8697, 0.8612, 0.9758], ["O", 0.7409, 0.957, 0.5627], ["Zr", 0.3423, 0.8115, 0.7078], ["O", 0.0904, 0.6195, 0.972], ["Zr", 0.1206, 0.6597, 0.912], ["O", 0.5093, 0.5129, 0.535], ["O", 0.4735, 0.5171, 0.6751], ["Sc", 0.447, 0.0457, 0.5809], ["O", 0.2127, 0.7693, 0.8781], ["O", 0.6786, 0.3751, 0.824], ["Zr", 0.6195, 0.6315, 0.9212], ["O", 0.5496, 0.7288, 0.5795], ["O", 0.3774, 0.7439, 0.6546], ["Zr", 0.7614, 0.4742, 0.6435], ["O", 0.1823, 0.6241, 0.8042], ["O", 0.4635, 0.336, 0.7401], ["Zr", 0.1644, 0.9805, 0.5386], ["Zr", 0.7696, 0.172, 0.6563], ["Sc", 0.416, 0.7887, 0.8605], ["O", 0.2998, 0.3389, 0.9047], ["Zr", 0.9157, 0.4837, 0.7416], ["Sc", 0.7104, 0.124, 0.9151], ["Sc", 0.5614, 0.9724, 0.6765], ["O", 0.3679, 0.1188, 0.8165], ["O", 0.8487, 0.4588, 0.873], ["O", 0.0086, 0.2926, 0.566], ["O", 0.2855, 0.0696, 0.5679], ["O", 0.7861, 0.5328, 0.549], ["O", 0.7278, 0.5227, 0.944], ["O", 0.6152, 0.9146, 0.7368], ["Zr", 0.0634, 0.889, 0.6283], ["O", 0.3592, 0.5709, 0.6064], ["O", 0.9234, 0.8575, 0.7109], ["Zr", 0.9078, 0.6184, 0.5827], ["O", 0.0889, 0.9897, 0.6809], ["O", 0.3834, 0.3811, 0.4948], ["O", 0.7586, 0.2586, 0.5341], ["Sc", 0.7824, 0.3713, 0.9284], ["O", 0.5427, 0.5751, 0.7829], ["Sc", 0.2675, 0.2269, 0.6021], ["Zr", 0.6905, 0.8473, 0.8613], ["Sc", 0.3223, 0.4573, 0.6517], ["Zr", 0.9615, 0.0027, 0.8225], ["Zr", 0.6084, 0.7618, 0.7671], ["Zr", 0.7799, 0.9472, 0.7275], ["Zr", 0.5601, 0.4786, 0.8364], ["Sc", 0.3554, 0.6396, 0.7889], ["O", 0.7304, 0.9215, 0.6632], ["O", 0.8866, 0.4423, 0.6072], ["O", 0.563, 0.1722, 0.5847], ["O", 0.6611, 0.2669, 0.9454], ["O", 0.9736, 0.7368, 0.5454], ["O", 0.7631, 0.7447, 0.8136], ["Sc", 0.9773, 0.1647, 0.5996], ["O", 0.2248, 0.5766, 0.6748], ["Zr", 0.5067, 0.6416, 0.633]]}, "structure_after_r2scan": {"lattice_angstrom": [[12.219, 0.0, 0.0], [0.0, 12.219, 0.0], [0.0, 0.0, 33.112]], "sites_fractional": [["In", 0.0238, 0.0195, 0.4613], ["In", 0.2486, 0.2455, 0.4811], ["In", 0.9907, 0.4994, 0.4642], ["In", 0.2157, 0.7439, 0.4536], ["In", 0.524, 0.0282, 0.4657], ["In", 0.7642, 0.2471, 0.4621], ["In", 0.4936, 0.4883, 0.4673], ["In", 0.7178, 0.7255, 0.4502], ["As", 0.128, 0.3658, 0.4247], ["As", 0.3699, 0.1308, 0.4239], ["As", 0.1152, 0.8833, 0.4096], ["As", 0.372, 0.6227, 0.4206], ["As", 0.6221, 0.3706, 0.4192], ["As", 0.8811, 0.1209, 0.4157], ["As", 0.6071, 0.8795, 0.4147], ["As", 0.8703, 0.6159, 0.4136], ["In", 0.0054, 0.2538, 0.3715], ["In", 0.2573, 0.0063, 0.3703], ["In", 0.9918, 0.7447, 0.3683], ["In", 0.2468, 0.4935, 0.3734], ["In", 0.4959, 0.2482, 0.3721], ["In", 0.7478, 0.9953, 0.3704], ["In", 0.4909, 0.7448, 0.3695], ["In", 0.7434, 0.4919, 0.3695], ["As", 0.125, 0.125, 0.3229], ["As", 0.375, 0.375, 0.3229], ["As", 0.125, 0.625, 0.3229], ["As", 0.375, 0.875, 0.3229], ["As", 0.625, 0.125, 0.3229], ["As", 0.875, 0.375, 0.3229], ["As", 0.625, 0.625, 0.3229], ["As", 0.875, 0.875, 0.3229], ["In", 0.0, 0.0, 0.2768], ["In", 0.25, 0.25, 0.2768], ["In", 0.0, 0.5, 0.2768], ["In", 0.25, 0.75, 0.2768], ["In", 0.5, 0.0, 0.2768], ["In", 0.75, 0.25, 0.2768], ["In", 0.5, 0.5, 0.2768], ["In", 0.75, 0.75, 0.2768], ["As", 0.125, 0.375, 0.2306], ["As", 0.375, 0.125, 0.2306], ["As", 0.125, 0.875, 0.2306], ["As", 0.375, 0.625, 0.2306], ["As", 0.625, 0.375, 0.2306], ["As", 0.875, 0.125, 0.2306], ["As", 0.625, 0.875, 0.2306], ["As", 0.875, 0.625, 0.2306], ["In", 0.0, 0.25, 0.1845], ["In", 0.25, 0.0, 0.1845], ["In", 0.0, 0.75, 0.1845], ["In", 0.25, 0.5, 0.1845], ["In", 0.5, 0.25, 0.1845], ["In", 0.75, 0.0, 0.1845], ["In", 0.5, 0.75, 0.1845], ["In", 0.75, 0.5, 0.1845], ["As", 0.125, 0.125, 0.1384], ["As", 0.375, 0.375, 0.1384], ["As", 0.125, 0.625, 0.1384], ["As", 0.375, 0.875, 0.1384], ["As", 0.625, 0.125, 0.1384], ["As", 0.875, 0.375, 0.1384], ["As", 0.625, 0.625, 0.1384], ["As", 0.875, 0.875, 0.1384], ["In", 0.9988, 0.0039, 0.0899], ["In", 0.2532, 0.2517, 0.0883], ["In", 0.0013, 0.4987, 0.0904], ["In", 0.2456, 0.7521, 0.0927], ["In", 0.5001, 0.0035, 0.0911], ["In", 0.7527, 0.2485, 0.0901], ["In", 0.4974, 0.4978, 0.0901], ["In", 0.7515, 0.7477, 0.0928], ["As", 0.1276, 0.3803, 0.0395], ["As", 0.3864, 0.1291, 0.0386], ["As", 0.1285, 0.8773, 0.0436], ["As", 0.3627, 0.6264, 0.0447], ["As", 0.6198, 0.3671, 0.0431], ["As", 0.8793, 0.127, 0.0401], ["As", 0.6377, 0.8826, 0.0486], ["As", 0.8781, 0.6303, 0.0453], ["In", 0.9915, 0.2682, 0.9918], ["In", 0.2806, 0.9735, 0.9986], ["In", 0.993, 0.7655, 0.9961], ["In", 0.208, 0.5463, 0.9951], ["In", 0.5582, 0.2006, 0.992], ["In", 0.7677, 0.9819, 0.9938], ["In", 0.496, 0.765, 0.01], ["In", 0.7615, 0.4909, 0.004], ["Zr", 0.3583, 0.4287, 0.5515], ["O", 0.8857, 0.1505, 0.8118], ["O", 0.04, 0.225, 0.718], ["O", 0.8876, 0.5656, 0.7968], ["Sc", 0.0598, 0.4906, 0.8275], ["O", 0.2855, 0.1289, 0.7298], ["O", 0.106, 0.7558, 0.6629], ["O", 0.3886, 0.3314, 0.6074], ["Zr", 0.8597, 0.8493, 0.5356], ["O", 0.4082, 0.3541, 0.8461], ["O", 0.9919, 0.6397, 0.733], ["O", 0.1714, 0.3699, 0.6187], ["O", 0.7613, 0.7111, 0.8959], ["Sc", 0.1215, 0.676, 0.5356], ["O", 0.6345, 0.7239, 0.6497], ["Zr", 0.3296, 0.4611, 0.8949], ["Zr", 0.1391, 0.5466, 0.729], ["O", 0.9935, 0.6098, 0.8708], ["O", 0.8265, 0.045, 0.9365], ["O", 0.015, 0.4525, 0.6954], ["O", 0.3684, 0.9036, 0.8839], ["Sc", 0.2752, 0.0514, 0.6788], ["O", 0.2078, 0.7082, 0.7318], ["O", 0.3787, 0.5988, 0.8567], ["O", 0.9368, 0.2097, 0.6411], ["O", 0.2113, 0.1265, 0.8686], ["O", 0.8481, 0.9191, 0.7745], ["O", 0.3085, 0.4794, 0.75], ["O", 0.0106, 0.3207, 0.8375], ["Zr", 0.0894, 0.8277, 0.718], ["O", 0.832, 0.9145, 0.8596], ["O", 0.6191, 0.6265, 0.4866], ["Zr", 0.6717, 0.0975, 0.5467], ["O", 0.7757, 0.4744, 0.7003], ["O", 0.0367, 0.0207, 0.5947], ["O", 0.1558, 0.0844, 0.4969], ["Zr", 0.6511, 0.8306, 0.6001], ["O", 0.4197, 0.8863, 0.9735], ["O", 0.2514, 0.5665, 0.9327], ["O", 0.7796, 0.1055, 0.6018], ["O", 0.783, 0.2255, 0.8834], ["O", 0.2324, 0.2981, 0.547], ["O", 0.8879, 0.8173, 0.6125], ["O", 0.9846, 0.9601, 0.5208], ["Sc", 0.8038, 0.7477, 0.6658], ["Sc", 0.9169, 0.9214, 0.9137], ["O", 0.8496, 0.0863, 0.6998], ["Zr", 0.3655, 0.1942, 0.8672], ["O", 0.8677, 0.3751, 0.4793], ["O", 0.8616, 0.3684, 0.9773], ["O", 0.5741, 0.6566, 0.9738], ["O", 0.6546, 0.5651, 0.8569], ["O", 0.6161, 0.5265, 0.6105], ["Zr", 0.2988, 0.2951, 0.7444], ["O", 0.7496, 0.7226, 0.5627], ["Sc", 0.8893, 0.7298, 0.7718], ["Zr", 0.1044, 0.4198, 0.5656], ["Zr", 0.8195, 0.5962, 0.8548], ["O", 0.8108, 0.834, 0.4828], ["O", 0.3814, 0.1251, 0.6364], ["O", 0.9849, 0.4956, 0.5316], ["Sc", 0.1265, 0.2788, 0.8863], ["Sc", 0.0815, 0.3247, 0.6683], ["O", 0.2236, 0.5175, 0.5397], ["O", 0.6791, 0.307, 0.6424], ["O", 0.5018, 0.7165, 0.7328], ["O", 0.6535, 0.1287, 0.4861], ["O", 0.6077, 0.0453, 0.9666], ["O", 0.4617, 0.1138, 0.9057], ["O", 0.078, 0.5896, 0.5927], ["Zr", 0.6312, 0.5997, 0.547], ["O", 0.0676, 0.4299, 0.7685], ["Zr", 0.8184, 0.303, 0.833], ["O", 0.5267, 0.932, 0.6158], ["O", 0.1935, 0.2436, 0.789], ["O", 0.1617, 0.163, 0.6508], ["Zr", 0.2373, 0.0678, 0.7874], ["Sc", 0.5162, 0.2335, 0.634], ["O", 0.3989, 0.9347, 0.6938], ["Zr", 0.1891, 0.9496, 0.8874], ["O", 0.2269, 0.9025, 0.7465], ["O", 0.0544, 0.815, 0.9234], ["O", 0.6058, 0.1177, 0.6692], ["O", 0.1989, 0.8242, 0.5119], ["O", 0.1435, 0.8182, 0.5869], ["O", 0.0643, 0.0717, 0.784], ["O", 0.2201, 0.994, 0.9419], ["O", 0.7662, 0.7488, 0.7289], ["O", 0.0288, 0.9851, 0.8709], ["O", 0.543, 0.7655, 0.8961], ["O", 0.3491, 0.7408, 0.7937], ["O", 0.0338, 0.8177, 0.7803], ["Zr", 0.1883, 0.7832, 0.8027], ["O", 0.2337, 0.345, 0.6938], ["Zr", 0.4867, 0.9556, 0.9222], ["Sc", 0.4751, 0.4733, 0.7328], ["Sc", 0.2076, 0.6629, 0.6294], ["O", 0.0438, 0.2652, 0.9332], ["O", 0.8726, 0.3348, 0.7707], ["Sc", 0.016, 0.106, 0.6802], ["O", 0.1794, 0.4503, 0.8647], ["O", 0.6297, 0.9663, 0.8899], ["O", 0.8331, 0.6142, 0.635], ["O", 0.2216, 0.9364, 0.8239], ["O", 0.5578, 0.8189, 0.8183], ["O", 0.5009, 0.4815, 0.9044], ["Sc", 0.8621, 0.3704, 0.5393], ["Zr", 0.023, 0.2427, 0.7803], ["O", 0.1054, 0.6322, 0.4782], ["O", 0.5148, 0.0087, 0.529], ["O", 0.8728, 0.8588, 0.9705], ["O", 0.7244, 0.9402, 0.5576], ["Zr", 0.3572, 0.7884, 0.7183], ["O", 0.0794, 0.637, 0.9694], ["Zr", 0.1115, 0.6688, 0.9081], ["O", 0.4986, 0.5002, 0.5334], ["O", 0.4608, 0.5055, 0.674], ["Sc", 0.4373, 0.0328, 0.5805], ["O", 0.1985, 0.7636, 0.8658], ["O", 0.6611, 0.344, 0.8225], ["Zr", 0.607, 0.6087, 0.9201], ["O", 0.5365, 0.7182, 0.5798], ["O", 0.3608, 0.7254, 0.6618], ["Zr", 0.7512, 0.464, 0.6396], ["O", 0.1653, 0.6063, 0.7994], ["O", 0.4547, 0.3185, 0.732], ["Zr", 0.1518, 0.963, 0.5425], ["Zr", 0.7626, 0.1678, 0.6544], ["Sc", 0.4195, 0.7689, 0.854], ["O", 0.2872, 0.3046, 0.9084], ["Zr", 0.901, 0.4735, 0.7397], ["Sc", 0.6942, 0.1126, 0.9143], ["Sc", 0.5579, 0.9642, 0.6763], ["O", 0.3735, 0.1274, 0.8117], ["O", 0.8362, 0.4367, 0.8703], ["O", 0.0042, 0.2839, 0.5584], ["O", 0.2724, 0.0533, 0.5707], ["O", 0.7719, 0.5158, 0.5469], ["O", 0.7233, 0.5069, 0.9416], ["O", 0.6283, 0.9228, 0.7352], ["Zr", 0.0338, 0.8741, 0.6267], ["O", 0.3488, 0.5598, 0.6061], ["O", 0.9282, 0.859, 0.694], ["Zr", 0.8973, 0.6027, 0.5779], ["O", 0.1138, 0.9662, 0.6787], ["O", 0.3771, 0.3665, 0.4938], ["O", 0.7965, 0.2133, 0.5361], ["Sc", 0.7792, 0.3551, 0.926], ["O", 0.5, 0.5263, 0.7892], ["Sc", 0.2547, 0.2103, 0.603], ["Zr", 0.6845, 0.8266, 0.862], ["Sc", 0.3155, 0.4425, 0.6504], ["Zr", 0.9374, 0.9992, 0.8185], ["Zr", 0.6241, 0.7782, 0.7645], ["Zr", 0.7937, 0.9413, 0.7187], ["Zr", 0.5487, 0.4472, 0.8397], ["Sc", 0.3325, 0.5756, 0.8009], ["O", 0.7191, 0.9076, 0.6607], ["O", 0.879, 0.4293, 0.6032], ["O", 0.5516, 0.1616, 0.5829], ["O", 0.6551, 0.2564, 0.945], ["O", 0.963, 0.7183, 0.5402], ["O", 0.7557, 0.7323, 0.8117], ["Sc", 0.9343, 0.1519, 0.5816], ["O", 0.2068, 0.5527, 0.6722], ["Zr", 0.4933, 0.6333, 0.6341]]}, "definitions": "The barrier for holes is the channel's valence edge less the insulator's, and that for electrons is the insulator's conduction edge less the channel's. By our own rule, the glass's valence edge passes over one filled level for every 20 anions, which in oxides usually puts it 0.2 to 0.7 eV under the highest, and with nitrogen can put it further. Its conduction edge passes over up to as many empty levels that are spread over fewer than ten atoms.", "run_times": ["r²SCAN and HSE06 on the channel's crystal in our DFT code (8 atoms): 52 s on 16 vCPUs (AMD EPYC).", "melt, quench and vibrations of the glass with PET-MAD, 6 runs (98 atoms): 1,811 to 2,428 s each on 4 vCPUs (AMD EPYC).", "r²SCAN relaxation of the glass in our DFT code, 6 runs (98 atoms): 125 to 551 s each on 16 vCPUs (AMD EPYC, Intel Xeon).", "levels of the glass in our DFT code, once with HSE06 and twice with dielectric-dependent PBE0, 6 runs (98 atoms): 196 to 336 s each on 16 vCPUs (AMD EPYC, Intel Xeon).", "melt and quench of the insulator on the channel with PET-MAD, 10 runs (254 atoms): 724 to 1,426 s each on 16 vCPUs (AMD EPYC, Intel Xeon).", "r²SCAN relaxation of the stack in our DFT code, 10 runs (254 atoms): 342 to 1,064 s each on 16 vCPUs (AMD EPYC, Intel Xeon)."]}